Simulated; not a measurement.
{"formula": "RbLaCuO3", "space_group": "C2/m", "property": "altermagnetism and spin splitting", "method": {"name": "r²SCAN+U (U = 3 eV on Cu)", "program": "dft", "known_error": "Its classing of a given order agreed with a second analysis for all 137 antiferromagnets in our tests, so it is as sure as the calculated order and structure."}, "notes": ["The remaining notes are on the crystal's structure and ground state.", "In our tests on ten oxides and oxychlorides of divalent Cu, the gap in r²SCAN with a U missed measured ones by 0.4 eV on average, and was from 1.0 too narrow to 0.4 too wide.", "r²SCAN+U can choose the wrong magnetic order, or give one to a crystal that really has none."], "values": {"is_altermagnet": false, "largest_spin_moment_within_a_sphere_μB": 0.53}, "structure": {"cell": {"a": 13.347, "b": 3.961, "c": 7.696, "beta": 105.28}, "sites": [["Rb", "4i", 0.1403, 0, 0.0626], ["La", "4i", 0.1503, 0, 0.5806], ["Cu", "4i", 0.4913, 0, 0.7072], ["O", "4i", 0.0084, 0, 0.3056], ["O", "4i", 0.3386, 0, 0.6287], ["O", "4i", 0.3586, 0, 0.2326]], "relaxed_in": "r²SCAN+U (U = 3 eV on Cu)", "starting_structure": "a calculated one from the Alexandria database"}, "ground_state": {"method": "r²SCAN+U", "program": "dft", "energy_above_hull_meV_per_atom": 0, "magnetic_order": "antiferromagnetic"}, "notes_on_the_results": {"notes": ["In the calculated order, spins are opposed in all of the Cu–Cu pairs at 3.26 Å and in all at 3.96 Å. The real crystal's pattern can be another.", "It isn't an altermagnet, since a translation takes one spin's atoms to the other's, which makes the two spins' bands the same at every k-point. None of the orders that were searched is one."]}}